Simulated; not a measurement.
{"material": "amorphous Ti₃₇Si₃₃Nb₃₀ oxide", "nominal_atomic_percent": {"Nb": 9.52, "O": 68.25, "Si": 10.48, "Ti": 11.75}, "how_its_cells_were_made": "The learned potential PET-MAD-S 1.6 cooled 6 melts of about 102 atoms (starting temperature 3900 to 4200 K) at 86 to 92 K/ps, with its pressure corrected to DFT's, to 45% of their starting temperature, and then to 300 K in a few ps. VASP, in r²SCAN+rVV10 without spin, then relaxed each glass's atoms and volume at 0 K. Springs kept the hot anions from pairing. So fast a quench leaves more disorder than a real glass has, and the composition may really crystallise or unmix.", "cell": "Number 2 of 6. One cell's values scatter about the glass's.", "atoms_in_the_cell": {"Nb": 10, "O": 71, "Si": 11, "Ti": 12}, "structure": {"method": "A learned potential's quench, last relaxed in r²SCAN+rVV10 by our DFT code.", "cubic_cell_side_angstrom": 11.243, "positions_angstrom": {"Nb": [[9.4, 0.57, 7.68], [9.5, 5.4, 5.9], [8.8, 8.01, 3.49], [10.95, 8.7, 6.15], [3.78, 11.14, 10.26], [3.35, 11.12, 2.53], [5.16, 7.76, 9.2], [5.26, 4.65, 9.91], [1.33, 4.7, 2.31], [7.11, 2.62, 5.61]], "O": [[9.83, 2.01, 3.17], [10.46, 10.6, 6.8], [10.79, 6.78, 11.18], [8.86, 3.12, 1.04], [9.41, 7.93, 1.86], [8.01, 9.77, 3.59], [10.72, 8.42, 4.14], [5.28, 0.54, 9.09], [1.34, 9.43, 5.13], [9.8, 9.32, 10.9], [5.41, 9.55, 3.19], [5.42, 2.8, 10.24], [10.2, 4.24, 10.43], [10.73, 4.87, 1.8], [3.28, 4.8, 2.39], [8.43, 5.67, 0.72], [8.02, 6.59, 6.96], [10.81, 2.13, 7.82], [5.51, 7.43, 7.23], [5.66, 5.15, 0.62], [0.86, 8.72, 7.73], [7.18, 7.85, 0.25], [6.97, 4.0, 8.83], [3.65, 9.42, 6.26], [7.96, 10.38, 7.62], [1.83, 0.52, 2.11], [1.95, 6.22, 0.79], [6.4, 2.87, 3.83], [9.58, 4.64, 7.82], [9.66, 0.55, 0.89], [3.85, 10.43, 0.69], [1.49, 3.34, 0.94], [1.41, 3.09, 9.53], [7.73, 1.24, 8.77], [2.79, 6.2, 6.37], [6.39, 6.21, 9.35], [0.92, 5.29, 8.36], [3.05, 1.57, 10.73], [7.12, 7.15, 3.04], [6.42, 9.31, 5.64], [10.28, 3.85, 5.14], [8.93, 6.85, 9.47], [2.46, 10.3, 9.25], [10.79, 6.8, 6.32], [2.03, 3.29, 6.65], [4.44, 7.39, 4.51], [4.25, 6.69, 10.43], [0.83, 8.48, 1.54], [9.96, 0.21, 9.49], [6.38, 0.45, 4.36], [1.58, 8.15, 10.26], [3.0, 8.99, 2.95], [9.02, 8.67, 5.95], [2.06, 0.25, 6.81], [9.12, 6.24, 4.33], [6.99, 8.64, 8.78], [3.33, 7.96, 8.34], [0.96, 3.39, 3.59], [5.79, 2.36, 6.88], [1.33, 6.48, 3.37], [7.73, 4.28, 5.87], [3.47, 4.26, 10.92], [8.55, 1.55, 6.15], [7.67, 10.74, 10.7], [4.75, 7.24, 1.86], [0.25, 1.5, 5.16], [3.2, 0.01, 4.45], [4.09, 4.69, 8.42], [5.09, 9.54, 9.87], [4.77, 1.23, 2.37], [7.47, 1.22, 2.09]], "Si": [[6.19, 1.47, 3.05], [2.0, 8.76, 8.86], [10.9, 2.66, 4.21], [6.57, 10.07, 4.23], [9.59, 4.52, 0.69], [9.31, 10.86, 10.85], [0.95, 7.43, 0.3], [2.56, 10.44, 5.68], [8.98, 1.71, 1.8], [2.35, 3.06, 10.84], [4.45, 8.21, 3.14]], "Ti": [[1.07, 1.77, 6.73], [11.07, 3.92, 8.9], [6.8, 6.55, 1.33], [3.83, 5.76, 0.99], [2.47, 4.86, 7.5], [8.08, 5.64, 8.53], [6.28, 2.24, 8.7], [9.15, 7.63, 11.13], [6.79, 10.54, 9.17], [1.17, 8.22, 3.28], [7.45, 8.53, 6.93], [3.98, 7.62, 6.27]]}}, "density": {"method": "The volume that VASP's r²SCAN+rVV10 gave after the learned potential's quench.", "known_error": "It was 4% from the measured density (root mean square) in 45 oxide glasses and dense films.", "g_per_cm3": 3.44}, "thermal_conductivity": {"method": "Calculated by the harmonic theory of Allen and Feldman, in r²SCAN+rVV10 without spin, by our plane-wave PAW DFT code. That relaxed the cell's atoms again at its volume, to 0.003 eV/Å, and found its force constants by perturbation theory, at 500 eV and Γ. They were interpolated to 4×4×4 wavevectors, with the long-ranged forces of the Born charges. A mode's diffusivity sums its couplings to the others by the heat flux, and we gave that sum's delta function a Gaussian's standard deviation of 1.2 meV, which is four spacings of the lower half of the modes. The modes have Bose–Einstein statistics, and the structure is frozen at every temperature. Anharmonicity, the long free paths of sound waves, any electrons' heat and a film's interfaces are left out.", "known_error": "It usually reads low, and it failed its check on films. For about 55 bulk oxide glasses at room temperature, it gave a median 0.8 of the measured value, and 0.65 to 1.1 for eight in ten. About a quarter of those were measured as diffusivities, which we multiplied by our own heat capacities. For 19 oxide and nitride films the median was 0.8 too, but that range was 0.5 to 1.6, and it predicted the changes between one laboratory's films no better than assuming none. In–Zn and In–Ga–Zn oxides read 0.45 to 0.75, and no oxide of Hf or Zr could be checked. Other temperatures are nearly unchecked, and the cold values can be much lower still, as Si₃N₄'s was at 100 K.", "at_300_k_w_per_m_k": 0.831, "along_x_y_and_z_at_300_k_w_per_m_k": [0.808, 0.836, 0.849], "by_temperature_w_per_m_k": {"100 K": 0.403, "150 K": 0.567, "200 K": 0.683, "250 K": 0.767, "300 K": 0.831, "400 K": 0.916, "500 K": 0.967, "600 K": 1.0}}, "dielectric_response": {"method": "Perturbation theory in r²SCAN+rVV10 by our DFT code, on a shifted 2×2×2 mesh, with the ions' part from the harmonic modes at Γ. One soft mode can dominate that part in a cell.", "known_error": "These weren't themselves checked against measurements. In 356 oxide cells both constants were a median 2% above those of a method in VASP, whose static constant erred by about 25% against measured oxides. That one was 1.6 to 1.8 times too high for five of nine films with much La or Zr, and only 0.4 to 0.6 of the four highest measured constants, those of Nb₂O₅, SrTa₂O₆, LaLuO₃ and a bismuth borate.", "electronic_dielectric_constant": 3.77, "static_dielectric_constant": 13.3, "mean_born_charges_e": {"Nb": 5.79, "O": -2.21, "Si": 4.02, "Ti": 4.59}}, "run_times": ["r²SCAN+rVV10 relaxation, perturbation theory with a field and Allen–Feldman sums in our DFT code (104 atoms): 568 s on 16 vCPUs (AMD EPYC)."]}